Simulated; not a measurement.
{"formula": "KCd2Cl5", "space_group": "Cmcm", "property": "effective masses", "method": {"name": "r²SCAN+rVV10 without spin–orbit coupling or phonons, as the bare bands' conductivity masses, averaged over each edge's carriers at 300 K", "program": "The DFT code and BoltzTraP2 26.3.1", "known_error": "In our tests against HSE06 with spin–orbit coupling, r²SCAN's mean masses were 8% off for the electrons of 12 semiconductors and 13% off for the holes of nine, which were mostly too light."}, "notes": ["A carrier's mass is the harmonic mean over directions.", "The distance to the next band is the least at one k-point, among the states within 0.1 eV of the edge.", "Coordinates of k are in the reciprocal axes of the conventional cell.", "The remaining notes are on the crystal's structure and ground state.", "The gap of a halide in r²SCAN+rVV10 is typically 25 to 35% too narrow, by our tests."], "structure": {"cell": {"a": 5.37, "b": 11.877, "c": 12.895}, "sites": [["K", "4c", 0, 0.0113, 0.25], ["Cd", "8f", 0, 0.3517, 0.0588], ["Cl", "4c", 0, 0.2772, 0.25], ["Cl", "8f", 0, 0.1571, 0.5384], ["Cl", "8f", 0, 0.445, 0.624]], "relaxed_in": "r²SCAN+rVV10", "starting_structure": "a calculated one from the Alexandria database"}, "values": {"electron_mass_mₑ": 0.47, "electron_masses_by_direction_mₑ": {"along a": 0.42, "along c": 0.43, "along b": 0.59}, "electron_density_of_states_mass_mₑ": 0.46, "effective_density_of_conduction_states_at_300_K_per_cm3": 7.8e+18, "conduction_bottom_at": "Γ", "distance_to_the_next_conduction_band_eV": 0.51, "hole_mass_mₑ": 1.3, "hole_masses_by_direction_mₑ": {"along c": 0.47, "along b": 8.2, "along a": 36}, "hole_density_of_states_mass_mₑ": 4.4, "effective_density_of_valence_states_at_300_K_per_cm3": 2.3e+20, "valence_top_at": "zone-boundary point k = (0, 1, 0)", "distance_to_the_next_valence_band_eV": 0.29}, "ground_state": {"method": "r²SCAN+rVV10", "program": "dft", "energy_above_hull_meV_per_atom": 36, "magnetic_order": "none"}, "run_times": {"this_property": ["r²SCAN+rVV10 single point with band energies, 6 runs (16 atoms, 24 k-points): from 6 s (bands at 34 k-points) to 64 s (bands at 320 k-points) on 16 vCPUs, summing to 3.0 min.", "r²SCAN+rVV10 single point with band energies (16 atoms, 24 k-points, bands at 1 k-point): 19 s on 4 vCPUs (Intel Xeon).", "BoltzTraP2, band interpolation and Boltzmann transport (16 atoms, 4 bands, 473 irreducible k-points): 14 s on 4 vCPUs (AMD EPYC).", "Together these used 50 vCPU-minutes."]}}